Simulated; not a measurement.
{"formula": "Mg3Al2Si3O12", "space_group": "Ia-3d", "property": "relaxed structure and ground state", "method": {"name": "r²SCANh", "program": "dft", "in_general": "The crystal is relaxed with density functional theory in a plane-wave PAW code, using r²SCANh, a hybrid of r²SCAN with a tenth of exact exchange, with spin. DFT starts from a learned potential's guess (PET-MAD or PET-OMat) where that lies near the starting structure, and from the starting structure too where the guess goes far. A few collinear magnetic orders are tried wherever a moment survives, and the relaxation keeps the starting symmetry unless such an order lowers it. All this is at 0 K, for perfectly ordered crystals, without zero-point energy, spin–orbit coupling, a Hubbard U or long-range dispersion forces. Here r²SCAN relaxes each crystal first and searches its magnetic orders. r²SCANh then relaxes it again on a coarser k-mesh, and its energy is corrected to the usual mesh by the change that r²SCAN shows between the two. That leaves an error of about 2 meV per atom in an insulator, and up to 20 in a metal. Where both functionals give a crystal no moments and a gap of over 0.15 eV, and r²SCAN shows that the coarser mesh displaces its structure, that is corrected in the same way."}, "structure": {"cell": {"a": 11.42}, "sites": [["Mg", "24c", 0.125, 0, 0.25], ["Al", "16a", 0, 0, 0], ["Si", "24d", 0.375, 0, 0.25], ["O", "96h", 0.033, 0.5506, 0.3467]], "relaxed_in": "r²SCANh", "starting_structure": "a measured one from the Crystallography Open Database", "before_relaxation": {"space_group": "Ia-3d", "cell": {"a": 11.454}, "sites": [["Mg", "24c", 0.125, 0, 0.25], ["Al", "16a", 0, 0, 0], ["Si", "24d", 0.375, 0, 0.25], ["O", "96h", 0.0329, 0.5503, 0.3467]]}}, "values": {"volume_Å3_per_atom": 9.31, "density_g_per_cm3": 3.6, "formation_energy_eV_per_atom": -3.139, "band_gap_eV": 7.03, "least_direct_gap_eV": 7.08, "magnetic_order": "none"}, "measured": ["Measured at 300 K: a = 11.454 Å (Pavese et al., American Mineralogist 80, 457, 1995; COD 9001685). The relaxed volume is 0.9% smaller. In the measured cell, the relaxed fractional coordinates put every atom within 0.01 Å of its measured place."], "notes_on_the_results": {"notes": ["Relaxed Mg₃Al₂Si₃O₁₂: space group Ia-3d, 80 atoms in the primitive cell, 9.31 Å³ per atom, 3.60 g/cm³", "Neighbours: Mg has 8 O (4 at 2.19 and 4 at 2.33 Å). Al has 6 O at 1.88 Å [AlO₆ octahedron]. Si has 4 O at 1.63 Å [SiO₄ tetrahedron, angles 100 to 115°]. O has 1 Si at 1.63 Å, 1 Al at 1.88 Å (Si–O–Al 131°) and 2 Mg at 2.19 and 2.33 Å. The shortest Mg–Si distance is 2.85 Å, Mg–Al 3.19 Å, Al–Si 3.19 Å, Mg–Mg 3.50 Å and Si–Si 3.50 Å.", "Formation energy: −3.139 eV per atom, from hcp Mg (space group P6_3/mmc), fcc Al (space group Fm-3m), Si (space group Fd-3m) and O₂ molecules.", "Magnetism: no moments.", "r²SCAN had relaxed the crystal to 9.38 Å³ per atom.", "Band gap (r²SCANh): 7.03 eV, indirect, from H to Γ. The least direct gap is 7.08 eV, at Γ. On this structure r²SCAN's gap is 6.12 eV, and its least direct gap is 6.17 eV."]}, "run_times": {"this_calculation": ["The learned potential PET-MAD, first guess at the structure, which DFT may not use (80 atoms): 13 s on 4 vCPUs (Intel Xeon).", "r²SCAN single point, 3 runs (80 atoms): from 9 s to 11 s (both of those: 4×4×4 k-mesh) on 16 vCPUs (AMD EPYC), summing to 30 s.", "r²SCAN single point (80 atoms, 2×2×2 k-mesh): 14 s on 4 vCPUs (AMD EPYC).", "r²SCAN relaxation (80 atoms, 3×3×3 k-mesh, 5 steps): 9 s on 16 vCPUs (AMD EPYC).", "r²SCANh relaxation (80 atoms, 2×2×2 k-mesh, 5 steps): 97 s on 16 vCPUs (AMD EPYC).", "r²SCAN single point with band energies, 3 runs (80 atoms, 3×3×3 k-mesh): from 20 s to 30 s (both of those: bands at 22 k-points) on 16 vCPUs (AMD EPYC), summing to 77 s.", "r²SCANh single point (80 atoms, 2×2×2 k-mesh): 34 s on 16 vCPUs (AMD EPYC).", "Together these used 68 vCPU-minutes."]}}